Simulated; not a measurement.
{"formula": "AcScIrO6", "space_group": "P312", "property": "refractive index and optical absorption", "method": {"name": "r²SCAN by independent particles, moved to HSE06's gap, without excitons, local fields, phonons or spin–orbit coupling", "program": "dft", "known_error": "We have no test on magnets, and in our tests on 54 other crystals with direct gaps over 1.2 eV, it missed the refractive index measured below the gap by 3% on average."}, "notes": ["Spin–orbit coupling, which is left out, may change the gap and this spectrum.", "The onsets share the error of HSE06's gap. In our one test on a magnet of a 4d or 5d metal HSE06's gap was about 2 eV wider than the measured one, and in 44 magnetic insulators of 3d metals it missed by 0.7 eV on average.", "The remaining notes are on the crystal's structure and ground state.", "With spin–orbit coupling a gap in r²SCAN is usually too narrow, so it needn't be nearer the real one than the gap without.", "The magnetic orders were compared without spin–orbit coupling, which is strong on Ir, and can change which is lowest.", "r²SCAN can choose the wrong magnetic order, or give one to a crystal that really has none."], "caution": "Some of these results are doubtful; see the notes after them.", "values": {"refractive_index_at_long_wavelengths": 2.33, "electronic_permittivity": 5.43, "refractive_index_at_589_nm": 2.72, "birefringence_at_long_wavelengths": 0.043, "birefringence_at_589_nm": 0.145, "abbe_number": null, "onset_of_direct_absorption_at_1_per_μm_eV": 2.22, "onset_above_band_gap_eV": 0.08, "onset_of_direct_absorption_at_10_per_μm_eV": 2.35, "direct_absorption_at_589_nm_per_μm": 0, "efficiency_of_an_ideal_solar_cell_0.5_μm_thick_by_direct_absorption_percent": 16.9}, "structure": {"cell": {"a": 5.318, "c": 5.347}, "sites": [["Sc", "1a", 0, 0, 0], ["Ac", "1d", "1/3", "2/3", 0.5], ["Ir", "1e", "2/3", "1/3", 0], ["O", "6l", 0.3565, 0.0488, 0.794]], "relaxed_in": "r²SCAN", "starting_structure": "a calculated one from the Alexandria database"}, "ground_state": {"method": "r²SCAN", "program": "dft", "energy_above_hull_meV_per_atom": 9, "magnetic_order": "antiferromagnetic"}, "notes_on_the_results": {"notes": ["Every transition is moved up by 1.17 eV, which makes the least direct gap 2.21 eV, as in HSE06. The band gap in HSE06 is 2.15 eV, and without phonons nothing is absorbed between the two.", "The transition across r²SCAN's least direct gap is forbidden or nearly so: its Kane energy 2|p|²/m is under 0.01 eV. No transition at that point up to 3.0 eV higher has a mean Kane energy of 1 eV.", "The polarisations' onsets lie close together: their spread, from where one reaches 1 per μm to where all do, is 0.02 eV.", "Up to 9 eV, the mean ε₂, smoothed by 0.1 eV, has peaks of 4.0 at 2.5 eV, 8.1 at 3.7 eV, 1.7 at 5.7 eV and 5.4 at 7.4 eV.", "The mean index rises by 0.2237 from 656 to 486 nm, for an Abbe number of 7.7, which doesn't count, since the crystal absorbs at or near those wavelengths.", "Sunlight (AM1.5G) offers 11.6 mA/cm² above the band gap of 2.15 eV, of which a film 500 nm thick on a mirror, with no reflection at its front, absorbs 9.9 by direct transitions. With only the radiative loss of a perfect absorber with that gap, a film's efficiency would be 16.9%. That is as uncertain as the absorption near the edge.", "The shift exceeds the gap that it corrects, so the strength of the absorption near the edge is uncertain. Where that absorption is strong, the index is uncertain too, even at long wavelengths. In a magnet one shift for all transitions is crude, and those within an ion's own shell, which colour many such crystals, are missing. If p, d or f levels of Ir form a band edge, spin–orbit coupling mixes them, which can brighten a weak or forbidden transition, though not one that parity forbids.", "The order of its spins splits polarisations that the given structure makes alike, so the spread of the onsets is unsure, and the birefringence may owe something to that order.", "The remaining notes are on the crystal's structure and ground state.", "Without a U, the gap in r²SCAN of a compound with moments on an open d shell can be several times too narrow."]}, "run_times": {"this_property": ["HSE06 single point with band energies (18 atoms, 32 k-points, bands at 1 k-point, spin-polarised): 73 s on 32 vCPUs (Intel Xeon).", "r²SCAN single point with independent-particle optics, 2 runs (18 atoms, 192 k-points, spin-polarised): 61 s (1 k-point for the optics, 68 empty bands) and 14 min (100 empty bands, k·p interpolation between the k-points) on 16 vCPUs (AMD EPYC).", "Together these used 4.7 vCPU-hours."]}}